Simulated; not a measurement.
{"formula": "Pt2B", "space_group": "P6_3/mmc", "property": "relaxed structure and ground state", "method": {"name": "LDA", "program": "dft", "in_general": "The crystal is relaxed with density functional theory in a plane-wave PAW code, using LDA, the local density approximation, with spin. DFT starts from a learned potential's guess (PET-MAD or PET-OMat) where that lies near the starting structure, and from the starting structure too where the guess goes far. A few collinear magnetic orders are tried wherever a moment survives, and the relaxation keeps the starting symmetry unless such an order lowers it. All this is at 0 K, for perfectly ordered crystals, without zero-point energy, spin–orbit coupling, a Hubbard U or long-range dispersion forces.", "caveats": ["Its PAW files were made for PBE, and in tests two programs' LDA formation energies typically differed by 0.01 eV per atom, and by 0.02 in oxides."]}, "structure": {"cell": {"a": 2.881, "c": 10.278}, "sites": [["Pt", "4f", "1/3", "2/3", 0.6152], ["B", "2c", "1/3", "2/3", 0.25]], "relaxed_in": "LDA", "starting_structure": "a calculated one from the Materials Project", "before_relaxation": {"space_group": "P6_3/mmc", "cell": {"a": 2.928, "c": 10.357}, "sites": [["Pt", "4f", "1/3", "2/3", 0.6162], ["B", "2c", "1/3", "2/3", 0.25]]}}, "values": {"volume_Å3_per_atom": 12.31, "density_g_per_cm3": 18.03, "formation_energy_eV_per_atom": -0.191, "band_gap_eV": 0.0, "magnetic_order": "none"}, "notes_on_the_results": {"notes": ["Relaxed Pt₂B: space group P6_3/mmc, 6 atoms in the primitive cell, 12.31 Å³ per atom, 18.03 g/cm³", "Neighbours: Pt has 3 B at 2.16 Å and 10 Pt (1 at 2.77, 6 at 2.88 and 3 at 2.89 Å). B has 6 Pt at 2.16 Å [BPt₆ trigonal prism].", "Formation energy: −0.191 eV per atom, from fcc Pt (space group Fm-3m) and α-rhombohedral B (space group R-3m).", "Magnetism: no moments. No lower state came from starting with parallel spins.", "Band gap (LDA): none, so it is a metal. The density of states at the Fermi level, averaged over about 0.1 eV, is 0.60 per eV per atom."], "on_the_method": {"caveats": ["This is the hexagonal structure that was first published. A later study finds Pt₂B to be monoclinic."]}}, "run_times": {"this_calculation": ["LDA single point, 5 runs (6 atoms): from 4 s (576 k-points, light settings) to 7 s (1,445 k-points) on 4 vCPUs, summing to 27 s.", "LDA relaxation (6 atoms, 676 k-points, 6 steps): 10 s on 4 vCPUs (AMD EPYC).", "LDA single point with band energies (6 atoms, 784 k-points, bands at 248 k-points): 12 s on 4 vCPUs (AMD EPYC).", "Together these used 3.3 vCPU-minutes."]}}